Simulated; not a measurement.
{"formula": "KSr2USe5", "space_group": "Immm", "property": "orbital make-up of the electronic states", "method": {"name": "r²SCAN+rVV10, with Löwdin's projections of the states", "program": "our DFT code", "known_error": "In our tests on 61 crystals, our DFT code and VASP agreed within 0.05 eV on a centre and 1 point on a share nine times in ten, but another choice of orbitals often changes a share by 10 to 60% of itself, and typically moves a centre by 0.1 eV, or by 0.3 for an early metal's d and 0.7 for a metal's p."}, "notes": ["Our DFT code projects the states on free atoms' orbitals, made orthogonal by Löwdin's method, and our own script averages over energy, so counts and shares are approximate.", "A shell's centre is the mean energy of the middle 80% of its filled states, over all its element's atoms, and its marks are the means around their 10% and 90% points. Its count includes its share of the bonds, so a formally empty shell has one too.", "Energies are from the valence-band top, and states are counted down to −12 eV, or −17 for K 3p, U 6d and Se 4p. A shell may have gaps between its marks, so its centre is a mean and needn't be a level. Weight in a distant band can pull a mark far out, and the centre too.", "In reality the 5f states of U are much changed by spin–orbit coupling and by correlation, which are left out, so their figures are only a rough guide.", "The shares of the highest filled and the lowest empty state are means over any states that are degenerate with them. Those within 0.3 eV can differ, since a flatter band nearby can outweigh that state.", "The rest of the states lies in shells that aren't named, such as most elements' outer s, or in no orbital, as between the atoms. Most metals' empty p shells aren't projected on, so their neighbours' counts and shares take in part of that weight.", "The empty d shell of Sr is projected on for the shares, and not for the counts.", "The d shells of Sr and U are wide enough to take in part of the neighbours' states, so their weight in the filled states can be too high.", "These states are calculated without spin–orbit coupling, which would split Se 4p.", "The remaining notes are on the crystal's structure and ground state.", "A partly filled 5f shell has several states in r²SCAN, and a calculation can end in one that is up to 0.1 eV per atom above the lowest, with another gap and another ranking of the magnetic orders.", "The ground state's moments on uranium are the spins alone, without the orbital moments that spin–orbit coupling brings. The real moments on uranium, and their order, may be quite different, or they may vanish.", "r²SCAN puts the filled 5f levels of uranium too high and the empty ones too low, so the real gap may be much wider than r²SCAN's.", "With spin–orbit coupling a gap in r²SCAN+rVV10 is usually too narrow, so it needn't be nearer the real one than the gap without.", "r²SCAN+rVV10 can choose the wrong magnetic order, or give one to a crystal that really has none."], "caution": "The crystal's structure or ground state is in some doubt; see the notes after the results.", "values": {"filled_shells": {"K 3p": {"electrons_per_atom": 6.0, "centre_eV": -14.13, "lower_mark_eV": -14.2, "upper_mark_eV": -14.1}, "U 6d": {"electrons_per_atom": 2.8, "centre_eV": null, "lower_mark_eV": null, "upper_mark_eV": -2.0}, "U 5f": {"electrons_per_atom": 2.9, "centre_eV": -1.17, "lower_mark_eV": -2.3, "upper_mark_eV": -0.5}, "Se 4p": {"electrons_per_atom": 4.8, "centre_eV": -2.01, "lower_mark_eV": -3.4, "upper_mark_eV": -0.8}}, "shares_within_0.3_eV_of_the_valence_band_top_percent": {"Se 4p": 94, "Sr 4d": 3, "U 5f": 1, "the rest": 1}, "shares_within_0.3_eV_of_the_conduction_band_bottom_percent": {"U 5f": 77, "Se 4p": 14, "Sr 4d": 4, "U 6d": 2, "the rest": 4}, "shares_of_the_highest_filled_state_percent": {"Se 4p": 99, "the rest": 1}, "shares_of_the_lowest_empty_state_percent": {"U 5f": 80, "Se 4p": 10, "Sr 4d": 6, "the rest": 4}}, "structure": {"cell": {"a": 5.288, "b": 7.61, "c": 14.804}, "sites": [["K", "2a", 0, 0, 0], ["Sr", "4j", 0.5, 0, 0.2917], ["U", "2c", 0.5, 0.5, 0], ["Se", "2d", 0.5, 0, 0.5], ["Se", "8l", 0, 0.2414, 0.3638]], "relaxed_in": "r²SCAN+rVV10", "starting_structure": "a calculated one from the Alexandria database"}, "ground_state": {"method": "r²SCAN+rVV10", "program": "our DFT code", "energy_above_hull_meV_per_atom": 115, "magnetic_order": "antiferromagnetic", "kind_of_order_is_decided_in_this_method": false}, "notes_on_the_results": {"notes": ["Part of U 6d lies far down, among the s bands, which pull its lower mark down to −12.3 eV, and can pull its centre too, which comes out at −4.45 eV, so neither is given as a value.", "The highest energy at which K 3p holds most of the states is −14.07 eV, and the next band begins 0.60 eV above that.", "The remaining notes are on the crystal's structure and ground state.", "The magnetic order is undecided, since the states that were compared may fill their orbitals differently."]}, "run_times": {"this_property": ["Our DFT code, r²SCAN+rVV10 single point with density of states, 2 runs (18 atoms, 4×4×4 k-mesh, 448-point k-mesh for the density of states, spin-polarised): 3.1 to 3.3 min each on 16 vCPUs (Intel Xeon).", "Of these, the runs added for the analysis of the shells (methods run: r²SCAN+rVV10) used 53 vCPU-minutes.", "Of these, the runs added for the analysis of the band edges (methods run: r²SCAN+rVV10) used 49 vCPU-minutes.", "A calculation may also rest on runs that weren't added for it."]}}